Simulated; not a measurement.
{"formula": "NiRh4CuAl2", "space_group": "P4/mmm", "property": "magnetic ground state among collinear orders", "method": {"name": "r²SCAN", "program": "dft", "known_error": "On metals of V to Ni other than oxides and halides in our tests, it told rightly whether a magnet has a net moment or is an antiferromagnet in 82 of 96, made strong magnets' net moments 14% too large on average, and gave moments to 13 of 22 that have no magnetic order. Its competing phases and elements may have used any of our builds. Put on one zero, their energies agreed within 0.13 meV per atom in nine of ten, but about one magnetic run in fifty ended in another state."}, "notes": ["The moments are spins alone, and a site's is that within a sphere whose radius is about 0.4 of its atom's shortest bond.", "Moments that are too large can reverse the polarisation's sign, as they do in iron.", "In our tests r²SCAN made most magnetic metals' net moments too large, a few by over half. A weak moment can be several times too large, and even a large one may not be real."], "caution": "Some of these results are doubtful; see the notes after them.", "values": {"magnetic_order": "ferromagnetic", "kind_of_order_is_decided_in_this_method": true, "net_moment_μB_per_formula_unit": 2.38, "magnetisation_T": 0.27, "site_moments_μB": {"Ni": 1.17, "Rh": 0.34}, "spin_polarisation_at_fermi_level_percent": -8, "list_of_orders": [{"order": "parallel spins", "energy_meV_per_magnetic_atom": 0}, {"order": "spins opposed in none of the Ni–Ni pairs at 4.18 Å and 1/6 at 5.91 Å", "energy_meV_per_magnetic_atom": 15.1}, {"order": "spins opposed in all of the Ni–Ni pairs at 4.18 Å and none at 5.91 Å", "energy_meV_per_magnetic_atom": 54}, {"order": "spins opposed in none of the Ni–Ni pairs at 4.18 Å and 1/3 at 5.91 Å", "energy_meV_per_magnetic_atom": 56}]}, "structure": {"cell": {"a": 4.177, "c": 5.922}, "sites": [["Ni", "1a", 0, 0, 0], ["Rh", "4i", 0, 0.5, 0.2474], ["Cu", "1d", 0.5, 0.5, 0.5], ["Al", "1b", 0, 0, 0.5], ["Al", "1c", 0.5, 0.5, 0]], "relaxed_in": "r²SCAN", "starting_structure": "a calculated one from the Open Quantum Materials Database"}, "ground_state": {"method": "r²SCAN", "program": "dft", "energy_above_hull_meV_per_atom": 33}, "notes_on_the_results": {"notes": ["By their coarse meshes of k-points, the list's energies can be several meV off.", "The polarisation is averaged over about 0.1 eV, and is negative since it favours the minority spin.", "This is the lowest state found from nine collinear starts. The list's distances and energies, per Ni, are from rougher runs with fewer k-points, on the structure relaxed from parallel spins. With the full k-points, and relaxed only where that promised a gain, the best other state of short period (spins opposed in all of the pairs at 4.18 Å and none at 5.91 Å) lies 63 meV per Ni higher. An order that turns over less often, as with two layers up and two down, or unevenly, as with one spin in four, lies closer to parallel spins, at +23 meV per Ni with the full k-points, but isn't counted as the best other state. The list leaves out further states, from +92 up."]}}